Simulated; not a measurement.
{"material": "amorphous Hf₅₅Sc₄₅ oxide", "nominal_atomic_percent": {"Hf": 19.82, "O": 63.96, "Sc": 16.22}, "how_its_cells_were_made": "The learned potential PET-MAD-S 1.6 cooled 6 melts of about 99 atoms (starting temperature 4100 to 4500 K) at 91 to 300 K/ps, with its pressure corrected to DFT's, to 45% of their starting temperature, and then to 300 K in a few ps. VASP, in r²SCAN+rVV10 without spin, then relaxed each glass's atoms and volume at 0 K. Springs kept the hot anions from pairing. So fast a quench leaves more disorder than a real glass has, and the composition may really crystallise or unmix.", "cell": "Number 3 of 6. One cell's values scatter about the glass's.", "atoms_in_the_cell": {"Hf": 19, "O": 62, "Sc": 16}, "structure": {"method": "A learned potential's quench, last relaxed in r²SCAN+rVV10 by our DFT code.", "cubic_cell_side_angstrom": 10.458, "positions_angstrom": {"Hf": [[10.06, 2.72, 8.15], [2.14, 8.11, 9.37], [1.95, 8.63, 5.52], [9.46, 3.19, 4.49], [5.64, 3.38, 4.24], [5.27, 2.27, 7.95], [0.88, 5.84, 4.68], [8.01, 1.04, 2.4], [2.1, 0.46, 8.16], [4.73, 0.08, 3.88], [9.92, 5.9, 7.57], [4.61, 9.46, 0.39], [10.2, 9.0, 2.45], [5.18, 5.44, 1.17], [6.67, 7.2, 9.15], [6.92, 8.27, 2.16], [9.57, 9.31, 8.19], [7.26, 0.62, 9.67], [2.45, 4.26, 9.4]], "O": [[2.99, 10.0, 9.86], [3.83, 5.94, 2.6], [9.17, 0.8, 8.75], [5.02, 8.74, 2.94], [8.91, 5.06, 1.07], [3.83, 0.94, 7.21], [8.71, 4.25, 7.94], [0.8, 4.44, 8.21], [6.93, 2.64, 8.92], [1.68, 2.11, 9.34], [5.29, 8.81, 8.97], [3.84, 2.32, 4.29], [6.29, 1.45, 3.6], [6.43, 0.47, 7.72], [1.3, 5.29, 0.49], [8.15, 9.45, 3.29], [8.71, 7.62, 1.53], [1.15, 1.87, 6.94], [2.86, 8.89, 7.58], [6.88, 7.3, 4.69], [0.8, 9.85, 6.86], [0.77, 7.93, 1.0], [4.02, 3.88, 0.2], [9.95, 4.82, 5.77], [9.12, 2.71, 2.5], [8.5, 7.14, 6.76], [7.92, 8.96, 9.23], [8.72, 9.9, 6.4], [5.12, 1.03, 9.84], [0.94, 2.22, 4.45], [0.04, 4.69, 3.24], [3.72, 3.71, 7.69], [9.32, 0.05, 1.2], [1.82, 7.41, 3.71], [6.6, 9.99, 1.04], [8.52, 6.26, 9.24], [5.19, 5.15, 5.19], [3.78, 7.53, 5.65], [5.82, 6.41, 7.47], [0.71, 9.84, 9.39], [3.35, 7.72, 0.51], [2.89, 10.24, 4.61], [9.71, 2.89, 10.17], [9.61, 7.05, 3.87], [6.51, 6.23, 2.52], [8.76, 1.2, 4.33], [5.83, 9.95, 5.43], [2.92, 6.17, 8.68], [5.63, 3.78, 2.26], [2.43, 4.82, 5.49], [0.82, 7.08, 6.28], [4.07, 0.67, 1.95], [7.12, 2.01, 0.83], [1.5, 2.41, 1.51], [5.83, 7.55, 0.54], [7.66, 4.31, 4.39], [6.26, 5.29, 9.95], [1.21, 10.34, 2.06], [0.22, 7.45, 8.82], [9.13, 2.21, 6.37], [6.07, 2.61, 6.13], [0.17, 9.4, 4.44]], "Sc": [[4.88, 6.91, 4.06], [4.86, 9.55, 7.18], [2.16, 1.34, 2.98], [7.08, 5.79, 5.99], [2.54, 2.86, 5.81], [10.37, 0.66, 5.57], [7.33, 0.92, 5.89], [2.2, 6.74, 1.81], [3.88, 5.8, 6.87], [5.05, 2.23, 1.01], [8.45, 5.7, 2.9], [8.61, 8.35, 5.07], [0.04, 3.76, 1.4], [7.95, 4.15, 9.85], [9.87, 6.65, 0.2], [0.56, 0.94, 0.38]]}}, "density": {"method": "The volume that VASP's r²SCAN+rVV10 gave after the learned potential's quench.", "known_error": "It was 4% from the measured density (root mean square) in 45 oxide glasses and dense films.", "g_per_cm3": 7.41}, "thermal_conductivity": {"method": "Calculated by the harmonic theory of Allen and Feldman, in r²SCAN+rVV10 without spin, by our plane-wave PAW DFT code. That relaxed the cell's atoms again at its volume, to 0.003 eV/Å, and found its force constants by perturbation theory, at 500 eV and Γ. They were interpolated to 4×4×4 wavevectors, with the long-ranged forces of the Born charges. A mode's diffusivity sums its couplings to the others by the heat flux, and we gave that sum's delta function a Gaussian's standard deviation of 1.2 meV, which is four spacings of the lower half of the modes. The modes have Bose–Einstein statistics, and the structure is frozen at every temperature. Anharmonicity, the long free paths of sound waves, any electrons' heat and a film's interfaces are left out.", "known_error": "It usually reads low, and it failed its check on films. For about 55 bulk oxide glasses at room temperature, it gave a median 0.8 of the measured value, and 0.65 to 1.1 for eight in ten. About a quarter of those were measured as diffusivities, which we multiplied by our own heat capacities. For 19 oxide and nitride films the median was 0.8 too, but that range was 0.5 to 1.6, and it predicted the changes between one laboratory's films no better than assuming none. In–Zn and In–Ga–Zn oxides read 0.45 to 0.75, and no oxide of Hf or Zr could be checked. Other temperatures are nearly unchecked, and the cold values can be much lower still, as Si₃N₄'s was at 100 K.", "at_300_k_w_per_m_k": 0.945, "along_x_y_and_z_at_300_k_w_per_m_k": [0.941, 0.944, 0.951], "by_temperature_w_per_m_k": {"100 K": 0.428, "150 K": 0.623, "200 K": 0.769, "250 K": 0.873, "300 K": 0.945, "400 K": 1.03, "500 K": 1.08, "600 K": 1.11}}, "dielectric_response": {"method": "Perturbation theory in r²SCAN+rVV10 by our DFT code, on a shifted 2×2×2 mesh, with the ions' part from the harmonic modes at Γ. One soft mode can dominate that part in a cell.", "known_error": "These weren't themselves checked against measurements. In 356 oxide cells both constants were a median 2% above those of a method in VASP, whose static constant erred by about 25% against measured oxides. That one was 1.6 to 1.8 times too high for five of nine films with much La or Zr, and only 0.4 to 0.6 of the four highest measured constants, those of Nb₂O₅, SrTa₂O₆, LaLuO₃ and a bismuth borate.", "electronic_dielectric_constant": 4.51, "static_dielectric_constant": 22.4, "mean_born_charges_e": {"Hf": 5.08, "O": -2.54, "Sc": 3.81}}, "notes_on_the_results": {"remarks": ["2 of the 6 melts showed Bragg peaks at first, and ended amorphous only when cooled again, faster."]}, "run_times": ["r²SCAN+rVV10 relaxation, perturbation theory with a field and Allen–Feldman sums in our DFT code (97 atoms): 720 s on 16 vCPUs (AMD EPYC)."]}